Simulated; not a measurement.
{"formula": "BAs", "space_group": "F-43m", "property": "point defect", "of": {"defect": "Al on B's site"}, "method": {"name": "DD-RSH-CAM supercell at one k-point, with the atoms relaxed from where r²SCAN left them after a search in PBEsol, and corrected for its size, with r²SCAN's changes of energy in a larger supercell of 128 atoms", "program": "VASP 6.6.1, with our DFT code for the band gap and the permittivities, and pydefect 0.10.1 for the correction", "known_error": "This sort of defect wasn't checked systematically, but donors' levels deeper than 0.1 eV were 0.4 eV from measured ones on average, and anion vacancies' 0.2 eV; those tests had no larger supercell and no relaxation in the hybrid."}, "notes": ["VASP then relaxed the perfect cell and one of the defect's structures in DD-RSH-CAM, on the same lattice. The perfect cell's atoms hardly moved. The valence-band top is the perfect cell's highest level, moved by r²SCAN's step from its k-point to the true top, and the gap of 1.8 eV is DD-RSH-CAM's by our DFT code. DD-RSH-CAM's share of exact exchange falls from 100% at short range to 11% at long range, which is the inverse of the crystal's electronic permittivity, and is half way between at 0.4 Å.", "An electron that might trap itself beside it wasn't sought. Only the nearest neighbours are listed, so longer bonds may be left out.", "The remaining notes are on the crystal's structure and ground state.", "The gap in r²SCAN is typically 20 to 30% too narrow, by our tests."], "values": {"host_band_gap_eV": 1.8, "stable_charges": [0], "transition_levels": []}, "structure": {"cell": {"a": 4.784}, "sites": [["B", "4a", 0, 0, 0], ["As", "4c", 0.25, 0.25, 0.25]], "relaxed_in": "r²SCAN", "starting_structure": "a measured one from the Crystallography Open Database"}, "ground_state": {"method": "r²SCAN", "program": "our DFT code", "energy_above_hull_meV_per_atom": 19, "magnetic_order": "none"}, "notes_on_the_results": {"notes": ["Charges from +2 to −2 were calculated, in a supercell of 54 atoms whose images lie 10.1 Å apart. There, at one mean-value k-point, away from Γ, VASP relaxed 13 defect structures with PBEsol, and then, with r²SCAN, the best at each charge that the defect held. A relaxation stops, often at its first step in the second functional, once it is predicted to gain under 4 meV more in the first or 8 meV in the second, and that gain is counted. One that runs out of steps may have up to 50 meV left. The size correction (after Kumagai and Oba) uses a static permittivity of 9.4.", "With r²SCAN, VASP also relaxed the states that are stable or nearly so in a larger supercell, of 128 atoms whose images lie 13.5 Å apart, and corrected them likewise. That changed their energies by −0.20 eV at 0. DD-RSH-CAM wasn't run in that cell, and its energies at those charges are given the same changes.", "The defect is neutral at every Fermi level, with no level found in the gap. No positive state was found to be stable in the gap. No negative state was found to be stable in the gap.", "Counting from the valence-band top, the study from r²SCAN's energies, in HSE06's gap of 1.8 eV, has no level in the gap.", "At a charge of 0, it has 4 As at 2.28 Å, where B had 4 As at 2.07 Å.", "The defect's own relaxation in DD-RSH-CAM gained 0.02 eV at 0."]}, "run_times": {"this_property": ["Our DFT code, r²SCAN DFPT permittivity and Born charges with their ground state (2 atoms, 7×7×7 k-mesh, 7×7×7 k-mesh for the density and further k-points of its own for the field's response): 8 s on 4 vCPUs (Intel Xeon Platinum 8488C).", "Our DFT code, RPA@r²SCAN dielectric matrix at one q-point with its ground state (2 atoms, 16 k-points, 246 empty bands, 150 eV screening cutoff): 2 s on 4 vCPUs (AMD EPYC).", "Our DFT code, DD-RSH-CAM single point (2 atoms, 8×8×8 k-mesh): 5 s on 16 vCPUs (AMD EPYC).", "Our DFT code, DD-RSH-CAM's screened stand-in single point with band energies (2 atoms, 8×8×8 k-mesh, bands at 2 k-points): 12 s on 16 vCPUs (AMD EPYC).", "Our DFT code, r²SCAN single point (2 atoms, 7×7×7 k-mesh): 3 s on 4 vCPUs (AMD EPYC).", "Our DFT code, HSE06 single point with band energies (2 atoms, 8×8×8 k-mesh, bands at 2 k-points): 8 s on 16 vCPUs (AMD EPYC).", "Our DFT code, r²SCAN single point with band energies (2 atoms, 9×9×9 k-mesh, bands at 4 k-points): 4 s on 4 vCPUs (AMD EPYC).", "Our DFT code, r²SCAN DFPT Γ-point phonons, permittivity and Born charges with their ground state (2 atoms, 7×7×7 k-mesh, 7×7×7 k-mesh for the density and further k-points of its own for the field's response): 9 s on 4 vCPUs (AMD EPYC).", "pydefect, finite-size charge corrections, 12 runs: 2 to 3 s each on 4 vCPUs, summing to 25 s.", "Its runs, timed or not, include those on the perfect crystal, and the semilocal search for the defect's structures."]}}